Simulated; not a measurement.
{"formula": "TaH", "space_group": "Cccm", "property": "surface energy and work function", "of": {"face": "(1 1 0)", "termination": "half a plane of Ta, with TaH2 at 1.42 Å beneath it as cut"}, "method": {"name": "r²SCAN on a slab", "program": "dft", "known_error": "In our r²SCAN tests, work functions were 0.2 eV too low on average and up to 0.7 (37 faces of 16 crystals), and five elements' mean surface energies within 21% of measurement; compounds' are untested."}, "notes": ["The surface stress is rough: in our test on one face of a metal, it went from 0.8 to 1.9 N/m with the mesh and the thickness.", "The cut leaves half of one plane on each side, and a face that ends in a whole plane can have very different values.", "The cut breaks 55.5 Ta–Ta (2.97 to 3.51 Å) and 13.9 Ta–H (1.92 Å) bonds per nm², for the two new faces together.", "The slab is bare and stoichiometric. A learned potential (PET-OMat) chose its cut and starting positions, from which r²SCAN relaxed it. A reconstruction may have been missed, and no other thickness was tried.", "The values leave out spin–orbit coupling."], "structure": {"cell": {"a": 3.509, "b": 4.793, "c": 4.851}, "sites": [["Ta", "4e", 0.25, 0.25, 0], ["H", "4a", 0, 0, 0.25]], "relaxed_in": "r²SCAN", "starting_structure": "a calculated one from the Materials Cloud three-dimensional crystals database, as copied in the data set Massive Atomic Diversity", "slab": {"atoms": 48, "thickness_A": 17.0, "surface_cell": {"a": 2.97, "b": 9.7, "gamma": 90.0}}}, "values": {"surface_energy_J_per_m2": 2.53, "work_function_eV": 4.4, "tensile_surface_stress_averaged_over_directions_N_per_m": 2.0, "outer_atoms_move_out_from_slab_middle_A": {"Ta": -0.27}}, "ground_state": {"method": "r²SCAN", "program": "dft", "energy_above_hull_meV_per_atom": 0, "magnetic_order": "none"}, "notes_on_the_results": {"notes": ["Another cut of this face gives 2.45 J/m², as the mean of its two sides.", "Another cut of this face gives 2.42 J/m²."]}, "run_times": {"this_property": ["The learned potential PET-OMat, first guess at the structure, which DFT may not use (4 atoms): 16 s on 4 vCPUs (Intel Xeon).", "The learned potential PET-OMat, screening and relaxations of candidate slabs, 3 runs (at most 112 atoms): from 42 s (1 face) to 2.6 min (12 faces) on 16 vCPUs (Intel Xeon), summing to 4.1 min.", "r²SCAN relaxation in a fixed cell, 5 runs (cell with vacuum): from 42 s (24 atoms, 104 k-points, 6 steps) to 87 s (48 atoms, 52 k-points, 6 steps) on 16 vCPUs (Intel Xeon), summing to 5.5 min.", "r²SCAN single point, 7 runs: from 13 s (8 atoms, 2,660 k-points) to 95 s (48 atoms, 114 k-points, cell with vacuum) on 16 vCPUs, summing to 4.8 min.", "r²SCAN single point, 2 runs (4 atoms): 31 s (5,244 k-points) and 49 s (5,130 k-points) on 4 vCPUs (Intel Xeon).", "Together these used 4.0 vCPU-hours.", "These runs were for 5 cuts of its faces together."]}}